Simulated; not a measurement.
{"formula": "Mo2S3", "space_group": "P2_1/m", "property": "phonon-limited electrical resistivity", "method": {"name": "An attempt at harmonic phonons and their coupling to the electrons by linear response in r²SCAN, without spin–orbit coupling", "program": "dft", "known_error": "In our tests, several metals that have been made had an imaginary phonon in PBEsol, and of the 48 that didn't, three had one in r²SCAN."}, "notes": ["The run wasn't on the structure given, but on the one to which it relaxes again in r²SCAN without moments."], "caution": "The crystal's structure or ground state is in some doubt; see the notes after the results.", "values": {"resistivity_300K_microohm_cm": null}, "structure": {"cell": {"a": 6.138, "b": 3.208, "c": 8.693, "beta": 102.66}, "sites": [["Mo", "2e", 0.1072, 0.25, 0.1233], ["Mo", "2e", 0.3147, 0.25, 0.511], ["S", "2e", 0.5043, 0.25, 0.3043], ["S", "2e", 0.7266, 0.25, 0.0142], ["S", "2e", 0.9706, 0.25, 0.6578]], "relaxed_in": "r²SCAN", "starting_structure": "a measured one from the Crystallography Open Database"}, "ground_state": {"method": "r²SCAN", "program": "dft", "energy_above_hull_meV_per_atom": 63, "magnetic_order": "ferromagnetic", "kind_of_order_is_decided_in_this_method": false}, "notes_on_the_results": {"notes": ["No value is given. The ground state has moments, which a run in PBEsol didn't keep, and this calculation is of the crystal without them.", "In r²SCAN it has an imaginary harmonic phonon, of 17.1i meV at q = (0.5, 0.5, −0.5) in the reciprocal axes of the cell that is given. The crystal may distort, or be held by its atoms' own motion, or the functional may be wrong. Over the two modes of that frequency, Mo has 73% of the atoms' mean square displacement and S 27%. That displacement is 72% along b and 28% in the plane of a and c. Of the mean square motion between Mo and its nearest neighbours (S), 5% is along the bonds and the rest across them. The run stops at the first phonon past about 2.5i meV, so any that it hadn't reached may be more strongly imaginary.", "The remaining notes are on the crystal's structure and ground state.", "The magnetic order is undecided, since the lowest states are too close to rank with confidence. DFT often gives a metal weak moments that the real one lacks, so this one's may not be real."]}, "run_times": {"this_property": ["r²SCAN single point (10 atoms, 60 k-points): 8 s on 4 vCPUs (AMD EPYC).", "r²SCAN single point (10 atoms, 528 k-points): 10 s on 16 vCPUs (AMD EPYC).", "r²SCAN relaxation (10 atoms, 240 k-points, 9 steps): 14 s on 16 vCPUs (AMD EPYC).", "r²SCAN DFPT electron–phonon coupling with its ground state, Boltzmann resistivity and Eliashberg equations, stopped early after an imaginary phonon (10 atoms, 216 k-points, 8-point q-mesh): 23 min on 60 vCPUs (AMD EPYC).", "Together these used 23 vCPU-hours."]}}